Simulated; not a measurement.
{"formula": "LaPdCu2", "space_group": "Cmcm", "property": "relaxed structure and formation energy", "method": {"name": "r²SCAN", "program": "dft", "known_error": "On alloys and other crystals with few anions or none in our tests, it missed measured formation enthalpies by 0.05 eV per atom and volumes by 1.5% on average. Its competing phases and elements may have used any of our builds. Put on one zero, their energies agreed within 0.13 meV per atom in nine of ten, but about one magnetic run in fifty ended in another state."}, "notes": ["A learned potential took the relaxation's first steps, and DFT finished it. No distortion of lower symmetry was looked for, except any that an order of spins or orbitals brings, so the crystal may be unstable against one.", "The hull is built from a list of measured and predicted phases of these elements, in the same method. Most of those were relaxed by a learned potential and then loosely by DFT, which in a few left the potential's cell as it was.", "In our tests the cohesive energies of 22 transition metals missed by 0.4 eV per atom on average, and a compound carries its elements' errors in proportion.", "The states at the Fermi level are averaged over about 0.1 eV.", "The formation energy is relative to double hcp La, fcc Pd (ferromagnetic in r²SCAN, unlike the real metal; the moments lower that metal by about 10 meV per Pd atom) and fcc Cu.", "Our list of phases has no other structure of this formula, so none was compared."], "structure": {"cell": {"a": 4.401, "b": 9.954, "c": 6.737}, "sites": [["La", "4c", 0, 0.0897, 0.25], ["Pd", "4c", 0, 0.7968, 0.25], ["Cu", "8f", 0, 0.38, 0.0662]], "relaxed_in": "r²SCAN", "before_relaxation": {"source": "a calculated one from the Alexandria database", "space_group": "Cmcm", "cell": {"a": 4.442, "b": 10.017, "c": 6.78}, "sites": [["La", "4c", 0, 0.0896, 0.25], ["Pd", "4c", 0, 0.796, 0.25], ["Cu", "8f", 0, 0.3797, 0.0647]]}}, "values": {"formation_energy_eV_per_atom": -0.393, "energy_above_hull_meV_per_atom": 58, "cohesive_energy_eV_per_atom": 4.35, "band_gap_eV": 0.0, "states_at_fermi_level_per_eV_per_atom": 0.4, "unenhanced_sommerfeld_coefficient_mJ_per_K2_per_mol_of_atoms": 0.95, "density_g_per_cm3": 8.38, "volume_Å3_per_atom": 18.44, "magnetic_order": "none", "dimensions_of_bonding": 3, "is_polar": false, "nearest_neighbours_Å": {"Cu–Cu": 2.48, "Pd–Cu": 2.66, "La–Pd": 2.92}, "neighbours": {"La": "5 Pd (1 at 2.92, 2 at 3.02 and 2 at 3.55 Å), 10 Cu (4 at 3.08, 2 at 3.14 and 4 at 3.28 Å) and 2 La at 3.81 Å", "Pd": "6 Cu (4 at 2.66 and 2 at 2.76 Å) and 5 La (1 at 2.92, 2 at 3.02 and 2 at 3.55 Å)", "Cu": "2 Cu at 2.48 and 2.55 Å, 3 Pd (2 at 2.66 and 1 at 2.76 Å) and 5 La (2 at 3.08, 1 at 3.14 and 2 at 3.28 Å)"}, "lowest_mixture_of_other_formulas": [{"formula": "LaPdCu4", "space_group": "Cmmm", "share_of_atoms": 0.75, "formation_energy_eV_per_atom": -0.319, "structure_is_from": "our own calculations"}, {"formula": "LaPd", "space_group": "Cmcm", "share_of_atoms": 0.25, "formation_energy_eV_per_atom": -0.844, "structure_is_from": "the Materials Project"}], "energy_above_that_mixture_meV_per_atom": 58}, "notes_on_the_results": {"notes": ["The relaxed crystal is itself among the listed phases, one from Alexandria.", "No lower state came from starting with parallel or opposed spins."]}, "run_times": {"relaxation_and_ground_state": ["The learned potential PET-MAD, first guess at the structure, which DFT may not use (8 atoms): 11 s on 4 vCPUs (AMD EPYC).", "r²SCAN single point, 8 runs (8 atoms): from 11 s (240 k-points, light settings) to 23 s (240 k-points, spin-polarised, light settings) on 4 vCPUs (AMD EPYC), summing to 2.1 min.", "r²SCAN single point, 4 runs (16 atoms, spin-polarised, light settings): from 12 s (120 k-points) to 22 s (160 k-points) on 16 vCPUs (AMD EPYC), summing to 70 s.", "r²SCAN relaxation (8 atoms, 300 k-points, 5 steps): 11 s on 16 vCPUs (AMD EPYC).", "r²SCAN single point with band energies (8 atoms, 288 k-points, bands at 262 k-points): 14 s on 16 vCPUs (AMD EPYC).", "Together these used 35 vCPU-minutes."]}}